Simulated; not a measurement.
{"formula": "CsEuZnO3", "space_group": "Cmcm", "property": "refractive index and optical absorption", "method": {"name": "r²SCAN by independent particles, moved to HSE06's gap, without excitons, local fields, phonons or spin–orbit coupling", "program": "dft", "known_error": "We have no test on magnets, and in our tests on 54 other crystals with direct gaps over 1.2 eV, it missed the refractive index measured below the gap by 3% on average."}, "notes": ["Spin–orbit coupling, which is left out, splits a partly filled f shell, and may change the gap and this spectrum markedly.", "The onsets share the error of HSE06's gap. We have no test on trivalent europium, whose empty 4f level may set the gap, and in our tests on three chalcogenides of divalent europium, whose gaps start from 4f levels, HSE06 was 1 to 1.5 eV narrower than the measured gap.", "Coordinates of k are in the reciprocal axes of the conventional cell.", "The remaining notes are on the crystal's structure and ground state.", "r²SCAN puts Eu's filled 4f levels too high, which narrows the gap of a compound of divalent Eu or closes it, and its volume can be 5% too small. It also binds trivalent Eu too weakly, by about 0.6 eV for each Eu atom beyond its usual error, in our test against measurement.", "Beside the open 4f shell of trivalent Ce, Eu or Yb, the gap in r²SCAN usually opens at the 4f levels, and was 4 to 8 times too narrow in our tests on five oxides.", "r²SCAN can choose the wrong magnetic order, or give one to a crystal that really has none."], "caution": "Some of these results are doubtful; see the notes after them.", "structure": {"cell": {"a": 3.621, "b": 13.175, "c": 9.45}, "sites": [["Cs", "4c", 0, 0.2684, 0.25], ["Eu", "4a", 0, 0, 0], ["Zn", "4c", 0, 0.5429, 0.25], ["O", "4c", 0, 0.9652, 0.25], ["O", "8f", 0, 0.3982, 0.5648]], "relaxed_in": "r²SCAN", "starting_structure": "a calculated one, made by putting other elements into a structure from the Materials Project or the Crystallography Open Database and relaxing it with the learned potential PET-OMat"}, "values": {"refractive_index_at_long_wavelengths": 1.79, "electronic_permittivity": 3.21, "refractive_index_at_589_nm": 1.82, "refractive_index_at_589_nm_by_polarisation": {"along a": 1.9, "along b": 1.75, "along c": 1.82}, "birefringence_at_long_wavelengths": 0.127, "birefringence_at_589_nm": 0.148, "abbe_number": 31, "onset_of_direct_absorption_at_1_per_μm_eV": 3.52, "onset_above_band_gap_eV": 0.28, "onset_of_direct_absorption_at_10_per_μm_eV": 4.29, "direct_absorption_at_589_nm_per_μm": 0, "efficiency_of_an_ideal_solar_cell_0.5_μm_thick_by_direct_absorption_percent": 1.1}, "ground_state": {"method": "r²SCAN", "program": "dft", "energy_above_hull_meV_per_atom": 17, "magnetic_order": "ferromagnetic", "kind_of_order_is_decided_in_this_method": false}, "notes_on_the_results": {"notes": ["Every transition is moved up by 2.85 eV, which makes the least direct gap 3.44 eV, as in HSE06. The band gap in HSE06 is 3.24 eV, and without phonons nothing is absorbed between the two.", "The transition across r²SCAN's least direct gap, at the zone-boundary point k = (0, 1, 0), is forbidden or nearly so: its Kane energy 2|p|²/m is under 0.01 eV. No transition at that point up to 3.0 eV higher has a mean Kane energy of 1 eV.", "The polarisations' onsets lie close together: their spread, from where one reaches 1 per μm to where all do, is 0.06 eV.", "Up to 10 eV, the mean ε₂, smoothed by 0.1 eV, has 5 peaks, of which the lowest in energy and the most prominent are 0.53 at 3.8 eV, 1.0 at 4.4 eV, 0.73 at 5.6 eV and 0.99 at 6.3 eV.", "The shift exceeds the gap that it corrects, so the strength of the absorption near the edge is uncertain. Where that absorption is strong, the index is uncertain too, even at long wavelengths. In a magnet one shift for all transitions is crude, and those within an ion's own shell, which colour many such crystals, are missing. r²SCAN misplaces the f levels of Eu, so the transitions from or to them are unreliable.", "The remaining notes are on the crystal's structure and ground state.", "Its Eu has a moment of about 6 μB, which marks it as trivalent, or nearly so. The real trivalent ion has no moment in its ground state, since its orbital moment, which is left out here, cancels its spin. r²SCAN also puts its one empty majority-spin 4f level at or just above the Fermi level, which closes any real gap or makes it far too narrow.", "The magnetic order is undecided, since the lowest states are too close to rank with confidence."]}, "run_times": {"this_property": ["HSE06 single point with band energies (12 atoms, 48 k-points, bands at 4 k-points, spin-polarised): 41 s on 16 vCPUs (AMD EPYC).", "r²SCAN single point with independent-particle optics (12 atoms, 160 k-points, 40-point k-mesh for the optics, 131 bands, k·p interpolation between the k-points, spin-polarised): 4.3 min on 4 vCPUs (Intel Xeon).", "r²SCAN single point with independent-particle optics (12 atoms, 160 k-points, 1 k-point for the optics, 41 empty bands, spin-polarised): 3.4 min on 4 vCPUs (Intel Xeon).", "Together these used 42 vCPU-minutes."]}}